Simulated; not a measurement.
{"formula": "Sc3IrAl3Ge2", "space_group": "P-62m", "property": "relaxed structure and formation energy", "method": {"name": "r²SCAN", "program": "dft", "known_error": "On alloys and other crystals with few anions or none in our tests, it missed measured formation enthalpies by 0.05 eV per atom and volumes by 1.5% on average. Its competing phases and elements may have used any of our builds. Put on one zero, their energies agreed within 0.13 meV per atom in nine of ten, but about one magnetic run in fifty ended in another state."}, "notes": ["A learned potential took the relaxation's first steps, and DFT finished it. No distortion of lower symmetry was looked for, except any that an order of spins or orbitals brings, so the crystal may be unstable against one.", "The values with spin–orbit coupling rest on a further run, with no atom moved. All the others leave it out.", "The hull is built from a list of measured and predicted phases of these elements, in the same method. Most of those were relaxed by a learned potential and then loosely by DFT, which in a few left the potential's cell as it was.", "In our tests the cohesive energies of 22 transition metals missed by 0.4 eV per atom on average, and a compound carries its elements' errors in proportion.", "The states at the Fermi level are averaged over about 0.1 eV.", "The formation energy is relative to hcp Sc (ferromagnetic in r²SCAN, unlike the real metal; the moments lower that metal by about 40 meV per Sc atom), fcc Ir, fcc Al and diamond Ge.", "Our list of phases has no other structure of this formula, so none was compared."], "values": {"formation_energy_eV_per_atom": -0.959, "energy_above_hull_meV_per_atom": 0, "cohesive_energy_eV_per_atom": 5.15, "band_gap_eV": 0.0, "states_at_fermi_level_per_eV_per_atom": 0.27, "unenhanced_sommerfeld_coefficient_mJ_per_K2_per_mol_of_atoms": 0.64, "density_g_per_cm3": 5.86, "volume_Å3_per_atom": 17.42, "magnetic_order": "none", "formation_energy_with_spin_orbit_eV_per_atom": -0.957, "band_gap_with_spin_orbit_eV": 0.0, "states_at_fermi_level_with_spin_orbit_per_eV_per_atom": 0.28, "dimensions_of_bonding": 3, "is_polar": false, "nearest_neighbours_Å": {"Ir–Al": 2.57, "Al–Ge": 2.61, "Sc–Ir": 2.76}, "neighbours": {"Sc": "1 Ir at 2.76 Å, 4 Ge at 2.86 Å, 6 Al (2 at 3.10 and 4 at 3.15 Å) and 4 Sc at 3.48 Å", "Ir": "6 Al at 2.57 Å and 3 Sc at 2.76 Å", "Al": "2 Ir at 2.57 Å, 2 Ge at 2.61 Å, 2 Al at 2.72 Å and 6 Sc (2 at 3.10 and 4 at 3.15 Å)", "Ge": "3 Al at 2.61 Å and 6 Sc at 2.86 Å"}, "shortest_distances_of_other_pairs_Å": {"Ge–Ge": 3.85}, "lowest_mixture_of_other_formulas": [{"formula": "Sc2Ir3Al9", "space_group": "Cmcm", "share_of_atoms": 0.518, "formation_energy_eV_per_atom": -0.897, "structure_is_by_analogy": true}, {"formula": "Sc5Ge4", "space_group": "Pnma", "share_of_atoms": 0.333, "formation_energy_eV_per_atom": -0.927, "structure_is_from": "the Materials Project"}, {"formula": "ScGe", "space_group": "Cmcm", "share_of_atoms": 0.148, "formation_energy_eV_per_atom": -0.895, "structure_is_from": "the Materials Project"}], "energy_above_that_mixture_meV_per_atom": -52}, "structure": {"cell": {"a": 6.665, "c": 4.074}, "sites": [["Sc", "3f", 0.4139, 0, 0], ["Ir", "1a", 0, 0, 0], ["Al", "3g", 0.7641, 0, 0.5], ["Ge", "2d", "1/3", "2/3", 0.5]], "relaxed_in": "r²SCAN", "before_relaxation": {"source": "a calculated one from the Open Quantum Materials Database", "space_group": "P-62m", "cell": {"a": 6.701, "c": 4.082}, "sites": [["Sc", "3f", 0.414, 0, 0], ["Ir", "1a", 0, 0, 0], ["Al", "3g", 0.7632, 0, 0.5], ["Ge", "2d", "1/3", "2/3", 0.5]]}}, "notes_on_the_results": {"notes": ["The relaxed crystal is itself among the listed phases, one from OQMD.", "No lower state came from starting with parallel spins."]}, "run_times": {"relaxation_and_ground_state": ["The learned potential PET-MAD, first guess at the structure, which DFT may not use (9 atoms): 13 s on 4 vCPUs (AMD EPYC).", "r²SCAN single point, 5 runs (9 atoms): from 9 s (243 k-points, light settings) to 16 s (768 k-points) on 4 vCPUs, summing to 63 s.", "r²SCAN relaxation (9 atoms, 324 k-points, 5 steps): 25 s on 4 vCPUs (Intel Xeon Platinum 8259CL).", "r²SCAN single point with band energies (9 atoms, 360 k-points, bands at 134 k-points): 38 s on 4 vCPUs (Intel Xeon Platinum 8375C).", "r²SCAN single point with density of states (9 atoms, 175 k-points, 1,400-point k-mesh for the density of states): 9 s on 4 vCPUs (AMD EPYC 9R45).", "r²SCAN+SOC single point with density of states (9 atoms, 175 k-points, 1,400-point k-mesh for the density of states): 13 s on 16 vCPUs (AMD EPYC).", "Together these used 13 vCPU-minutes."]}}